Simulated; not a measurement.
{"material": "amorphous SiO₂/largely crystalline HfO₂ with an oxide layer of 75% Mg and 25% Sc", "family": "dipole layers between amorphous silica and largely crystalline hafnia", "design": {"dopant": "Mg", "codopant": "Sc", "share": 25}, "added_cations_1e14_per_cm2": {"Mg": 5.44, "Sc": 1.81}, "method": "Learned potentials made this structure. NEP89 quenched the two films, and PET-MAD relaxed them, and then, with every mass set to 25 u, melted the middle of the stack at 5000 K, held it at 3200 K for 4.5 ps, cooled it to 1400 K in 9 ps and then to 100 K, and relaxed it. r²SCAN at 500 eV (PAW, Γ point, dipole correction) then relaxed it for up to 12 steps, towards 0.12 eV/Å. Atoms tagged 0 stayed where the potentials put them, and those tagged 2 moved as one body. The undoped stacks' and crystalline oxides' values were calculated beforehand in the DFT code, with the same PAW files. A threshold shift is the vacuum step of a blank, which is the same stack with a layer of HfO₂, less this stack's.", "check_against_measurements": "This method missed its check: for six elements, differences between mean shifts were 0.32 V off, where 0.25 was allowed and predicting no change gives 0.44. That supports a large change's direction, and not its size. The other quantities are unchecked. Measured with Sc alone, in other stacks: −0.05 V for a whole film of its oxide, with fixed charge taken out (Adachi et al., ECS Transactions 11(4), 157, 2007).", "limits": "There is no silicon channel, gate metal or fixed charge, and the layer was put at the interface by hand. The potentials have no explicit long-range electrostatics. PET-MAD's energies favour large dipoles more than r²SCAN's do, so it probably exaggerates differences between layers. The slab's free faces can set its gap. The melt's height is fixed by an assumed volume for each oxide, which the added thickness mostly repeats.", "note": "This is one small glass. Its step scatters from glass to glass by 0.6 to 1.2 V, depending on the layer, so only the mean of many is a prediction. A state's shares are as the DFT code divides it among the atoms, and another division would give other shares.", "zero_of_the_shifts": "The blank only adds HfO₂ to HfO₂, which should shift nothing, yet its vacuum step lies 0.26 ± 0.05 V from that of the stack with no layer, for an unknown cause. So the zero of these shifts is unsure by about that much, and those from the blank were mostly more negative than the measured ones.", "threshold_shift_of_all_cells_V": {"mean": -0.385, "standard_error": 0.079, "cells": 128, "mean_from_the_stack_with_no_layer": -0.121}, "r2SCAN": {"vacuum_step_hafnia_less_silica_eV": -1.78, "slab_gap_eV": 3.607, "highest_filled_state_shares": {"O": 0.95, "Si": 0.03, "Hf": 0.0, "Mg": 0.02, "Sc": 0.0}, "lowest_empty_state_shares": {"O": 0.44, "Si": 0.0, "Hf": 0.55, "Mg": 0.0, "Sc": 0.0}, "threshold_shift_V": 0.864, "largest_force_left_eV_per_angstrom": 0.096, "dopants": {"Mg": {"effective_coordination_number": 3.8, "oxygen_bond_angstrom": 2.008, "share_of_its_oxygens_on_Si": 0.71, "share_of_its_oxygens_on_Hf": 0.57}, "Sc": {"effective_coordination_number": 5.57, "oxygen_bond_angstrom": 2.099, "share_of_its_oxygens_on_Si": 0.17, "share_of_its_oxygens_on_Hf": 0.92}}, "Si_O_Si_bridges": 40, "oxygens_on_one_Si": 16, "O_O_bonds": 0}, "structure_from_the_learned_potentials": {"cell_angstrom": [10.5, 10.5, 29.0], "elements": "O O O O O O O O O O Si O O Si O Si O Si Si Si O O Si O Si Si O O O O O O O O O Si Si Si Si O O O O Si Si Si Si O O O O O O Si O Si Si Si O Si Si O O O Si O O O O O O O O O Hf O O Hf O O O O Hf Hf O Hf Hf O O O O O O O Hf Hf Hf O O O Hf O O O O Hf O O O O O Hf Hf O O O O Hf O O O Hf Hf O O Hf Hf O O O Hf O Hf O O Hf Hf O Hf O Hf O O O O Mg Sc O O Mg O O Mg O Mg O O Mg O Sc Mg", "tags": "11111101011001100110110011000111111010000000110010101101010001010100000021221212222211112112111112211221111222121222221121212211222221111121221111111111111111111", "positions_angstrom": [[9.513, 5.798, 13.421], [3.946, 6.276, 13.374], [8.717, 9.763, 10.835], [0.6, 10.49, 11.285], [10.124, 4.655, 11.113], [1.557, 5.9, 12.29], [4.453, 9.65, 7.155], [9.36, 0.301, 13.205], [8.537, 1.467, 6.706], [8.53, 6.749, 11.205], [3.191, 5.534, 12.176], [7.376, 3.233, 5.393], [0.946, 4.693, 7.395], [2.72, 0.794, 14.809], [5.412, 0.06, 10.833], [6.876, 3.673, 9.316], [5.668, 2.308, 6.918], [5.505, 9.35, 11.876], [0.504, 10.412, 12.947], [7.638, 4.477, 6.434], [7.562, 4.59, 10.414], [6.965, 2.103, 9.847], [7.037, 1.801, 6.178], [3.736, 7.984, 9.214], [0.212, 5.007, 12.609], [10.067, 10.162, 9.985], [4.227, 7.091, 6.807], [0.634, 2.072, 6.986], [2.06, 8.692, 7.288], [8.708, 8.307, 13.194], [3.238, 3.908, 12.233], [3.899, 5.972, 10.761], [6.851, 9.978, 12.687], [1.503, 1.007, 13.63], [6.803, 6.507, 13.277], [10.15, 5.696, 7.419], [6.005, 6.074, 14.673], [1.544, 3.213, 7.724], [5.978, 0.838, 9.565], [6.539, 0.26, 5.801], [0.088, 8.867, 9.12], [5.784, 6.479, 8.783], [7.687, 3.846, 7.932], [4.573, 2.698, 8.044], [2.402, 5.208, 16.344], [4.804, 7.048, 9.981], [0.469, 8.68, 7.538], [9.09, 5.178, 6.293], [5.651, 7.97, 11.044], [5.279, 3.87, 8.958], [2.824, 9.699, 15.268], [10.352, 9.984, 6.763], [3.996, 1.555, 14.21], [8.409, 9.69, 12.425], [9.738, 0.863, 8.893], [8.337, 6.779, 12.817], [5.798, 6.813, 7.176], [8.942, 5.443, 10.351], [4.536, 1.378, 9.0], [9.944, 0.983, 7.293], [3.575, 8.362, 7.625], [3.831, 5.183, 17.176], [6.461, 5.6, 6.347], [0.555, 3.534, 13.114], [6.073, 9.755, 7.018], [6.856, 2.174, 14.736], [9.519, 5.755, 8.912], [6.605, 8.215, 6.866], [3.15, 3.108, 7.383], [6.627, 10.364, 8.433], [1.504, 2.949, 9.312], [10.481, 7.232, 7.021], [4.777, 1.332, 21.79], [4.77, 6.685, 18.881], [1.275, 8.053, 23.179], [1.272, 9.307, 21.596], [6.531, 10.169, 19.705], [6.524, 5.468, 22.079], [9.078, 2.688, 19.092], [1.277, 6.581, 21.791], [6.523, 4.093, 23.549], [8.271, 9.309, 21.596], [10.024, 5.47, 22.079], [4.776, 2.801, 23.181], [0.734, 9.068, 13.798], [0.142, 6.453, 18.295], [3.914, 7.327, 17.222], [10.126, 7.94, 19.574], [8.274, 6.584, 21.789], [5.132, 7.236, 15.486], [2.95, 5.236, 20.004], [1.278, 4.055, 21.599], [2.373, 6.827, 15.886], [10.051, 0.116, 16.053], [5.256, 8.445, 19.796], [8.191, 4.395, 19.254], [1.308, 9.209, 19.464], [3.026, 1.654, 23.607], [3.024, 4.094, 23.558], [6.72, 10.146, 15.478], [9.875, 1.237, 18.071], [10.02, 1.655, 23.606], [3.026, 6.905, 23.607], [4.713, 1.113, 17.269], [8.755, 5.854, 17.95], [4.65, 4.591, 19.133], [9.941, 10.474, 19.7], [6.524, 9.345, 23.554], [8.275, 1.336, 21.781], [4.775, 6.583, 21.788], [2.907, 10.474, 19.843], [10.022, 0.219, 22.08], [2.915, 1.234, 18.059], [6.523, 6.902, 23.606], [10.024, 6.904, 23.605], [4.78, 9.308, 21.594], [4.772, 4.056, 21.598], [3.024, 0.219, 22.079], [1.268, 4.933, 17.514], [6.734, 3.856, 17.76], [1.274, 1.331, 21.796], [0.8, 9.129, 15.888], [4.776, 8.053, 23.179], [10.213, 7.64, 16.611], [3.025, 9.346, 23.548], [8.274, 2.803, 23.175], [6.3, 10.431, 17.384], [6.436, 4.964, 20.041], [8.274, 4.061, 21.593], [6.529, 1.652, 23.604], [8.274, 8.053, 23.18], [10.023, 4.096, 23.55], [6.527, 0.216, 22.078], [3.458, 2.934, 18.999], [9.257, 2.899, 15.764], [7.332, 3.752, 15.887], [8.3, 8.89, 19.543], [7.387, 5.851, 15.6], [1.274, 2.804, 23.183], [4.474, 9.39, 13.074], [3.025, 5.466, 22.084], [10.019, 9.346, 23.552], [10.237, 5.145, 19.876], [1.086, 2.202, 18.464], [5.548, 4.51, 14.762], [8.233, 7.233, 16.645], [8.35, 0.949, 15.297], [1.356, 10.138, 17.707], [6.924, 7.596, 20.068], [3.923, 3.569, 14.1], [4.751, 9.023, 17.903], [2.1, 1.618, 16.06], [1.672, 3.129, 11.182], [7.94, 1.089, 17.34], [5.658, 0.579, 14.154], [7.693, 8.781, 17.675], [2.296, 4.175, 15.154], [0.689, 2.943, 15.01], [2.085, 7.645, 18.468], [1.515, 3.858, 19.523], [3.649, 8.02, 14.194]]}, "structure_after_r2SCAN": {"cell_angstrom": [10.5, 10.5, 29.0], "elements": "O O O O O O O O O O Si O O Si O Si O Si Si Si O O Si O Si Si O O O O O O O O O Si Si Si Si O O O O Si Si Si Si O O O O O O Si O Si Si Si O Si Si O O O Si O O O O O O O O O Hf O O Hf O O O O Hf Hf O Hf Hf O O O O O O O Hf Hf Hf O O O Hf O O O O Hf O O O O O Hf Hf O O O O Hf O O O Hf Hf O O Hf Hf O O O Hf O Hf O O Hf Hf O Hf O Hf O O O O Mg Sc O O Mg O O Mg O Mg O O Mg O Sc Mg", "tags": "11111101011001100110110011000111111010000000110010101101010001010100000021221212222211112112111112211221111222121222221121212211222221111121221111111111111111111", "positions_angstrom": [[9.764, 5.728, 13.364], [4.072, 6.022, 13.284], [8.831, 9.749, 10.859], [0.732, 10.529, 11.207], [10.069, 4.51, 11.085], [1.687, 5.693, 12.095], [4.453, 9.65, 7.155], [9.583, 0.212, 13.199], [8.537, 1.467, 6.706], [8.723, 6.749, 11.173], [3.319, 5.358, 12.051], [7.376, 3.233, 5.393], [0.946, 4.693, 7.395], [3.042, 0.653, 14.67], [5.484, 0.068, 10.869], [6.876, 3.673, 9.316], [5.668, 2.308, 6.918], [5.64, 9.315, 11.85], [0.722, 10.345, 12.859], [7.638, 4.477, 6.434], [7.538, 4.627, 10.402], [6.968, 2.107, 9.842], [7.037, 1.801, 6.178], [3.736, 7.984, 9.214], [0.344, 4.846, 12.474], [10.128, 10.178, 9.967], [4.227, 7.091, 6.807], [0.634, 2.072, 6.986], [2.06, 8.692, 7.288], [8.922, 8.248, 13.205], [3.458, 3.734, 12.062], [3.979, 5.927, 10.682], [7.007, 9.897, 12.666], [1.759, 0.912, 13.554], [7.071, 6.399, 13.188], [10.15, 5.696, 7.419], [6.387, 5.902, 14.589], [1.544, 3.213, 7.724], [5.978, 0.838, 9.565], [6.539, 0.26, 5.801], [0.088, 8.867, 9.12], [5.784, 6.479, 8.783], [7.687, 3.846, 7.932], [4.573, 2.698, 8.044], [2.894, 4.958, 16.175], [4.833, 7.061, 9.961], [0.469, 8.68, 7.538], [9.09, 5.178, 6.293], [5.752, 7.96, 10.974], [5.279, 3.87, 8.958], [3.125, 9.554, 15.127], [10.352, 9.984, 6.763], [4.314, 1.405, 14.055], [8.57, 9.626, 12.444], [9.738, 0.863, 8.893], [8.599, 6.726, 12.778], [5.798, 6.813, 7.176], [8.962, 5.396, 10.336], [4.536, 1.378, 9.0], [9.944, 0.983, 7.293], [3.575, 8.362, 7.625], [4.338, 4.916, 16.975], [6.461, 5.6, 6.347], [0.745, 3.382, 12.974], [6.073, 9.755, 7.018], [7.18, 1.972, 14.772], [9.519, 5.755, 8.912], [6.605, 8.215, 6.866], [3.15, 3.108, 7.383], [6.627, 10.364, 8.433], [1.504, 2.949, 9.312], [10.481, 7.232, 7.021], [5.414, 1.004, 21.636], [5.432, 6.331, 18.675], [1.912, 7.725, 23.025], [1.909, 8.979, 21.442], [7.121, 9.842, 19.599], [7.16, 5.14, 21.925], [9.584, 2.407, 18.91], [1.914, 6.253, 21.637], [7.16, 3.765, 23.395], [8.908, 8.981, 21.442], [10.661, 5.142, 21.925], [5.413, 2.473, 23.027], [0.997, 8.968, 13.636], [0.68, 6.179, 18.1], [4.402, 7.041, 17.138], [10.702, 7.65, 19.395], [8.911, 6.256, 21.635], [5.484, 7.052, 15.334], [3.616, 4.924, 19.853], [1.914, 3.727, 21.445], [2.827, 6.591, 15.797], [10.51, -0.02, 15.937], [5.898, 8.04, 19.675], [8.813, 4.127, 19.129], [1.889, 8.93, 19.32], [3.663, 1.326, 23.453], [3.661, 3.766, 23.403], [7.23, 9.908, 15.39], [10.45, 0.947, 17.956], [10.657, 1.327, 23.452], [3.663, 6.577, 23.453], [5.168, 0.714, 16.977], [9.332, 5.499, 17.716], [5.331, 4.262, 18.906], [10.52, 10.188, 19.592], [7.161, 9.017, 23.4], [8.912, 1.008, 21.626], [5.412, 6.255, 21.634], [3.472, 10.205, 19.662], [10.659, -0.109, 21.926], [3.433, 0.969, 17.889], [7.16, 6.574, 23.452], [10.661, 6.576, 23.451], [5.417, 8.98, 21.44], [5.408, 3.728, 21.444], [3.661, -0.109, 21.925], [1.81, 4.644, 17.383], [7.128, 3.622, 17.645], [1.91, 1.003, 21.642], [1.19, 8.957, 15.712], [5.413, 7.725, 23.025], [10.71, 7.409, 16.473], [3.662, 9.018, 23.394], [8.911, 2.475, 23.021], [6.814, 10.126, 17.299], [7.06, 4.673, 19.908], [8.911, 3.733, 21.439], [7.166, 1.324, 23.45], [8.91, 7.725, 23.026], [10.66, 3.768, 23.396], [7.164, -0.112, 21.924], [4.069, 2.644, 18.757], [9.616, 2.758, 15.625], [7.72, 3.585, 15.763], [8.899, 8.638, 19.384], [7.746, 5.69, 15.514], [1.911, 2.476, 23.029], [4.645, 9.227, 13.062], [3.662, 5.138, 21.93], [10.656, 9.018, 23.397], [10.82, 4.873, 19.714], [1.629, 1.91, 18.454], [5.943, 4.34, 14.584], [8.76, 6.963, 16.505], [8.757, 0.796, 15.258], [1.81, 9.862, 17.566], [7.596, 7.268, 19.916], [4.299, 3.443, 13.857], [5.316, 8.694, 17.839], [2.486, 1.449, 15.97], [1.884, 2.917, 11.156], [8.458, 0.767, 17.308], [5.972, 0.422, 14.282], [8.206, 8.475, 17.548], [2.687, 3.959, 14.97], [1.046, 2.786, 14.847], [2.67, 7.354, 18.378], [2.156, 3.62, 19.365], [3.95, 7.758, 14.109]]}, "run_times": ["melt and quench of 2 cells with the learned potential PET-MAD, 64 runs (161 atoms): 1,972 to 5,791 s each on 4 vCPUs (AMD EPYC, Intel Xeon).", "r²SCAN relaxation, 128 runs (161 atoms): 85 to 767 s each on 16 vCPUs (AMD EPYC, Intel Xeon).", "HSE06 single point, 4 runs (161 atoms): 411 to 1,130 s each on 16 vCPUs (AMD EPYC, Intel Xeon)."]}